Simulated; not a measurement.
{"formula": "SO2F2", "space_group": "P4_12_12", "property": "relaxed structure and formation energy", "method": {"name": "r²SCAN+rVV10", "program": "dft", "known_error": "On crystals of molecules or chains in our tests, it missed measured formation enthalpies by 0.07 eV per atom and volumes by 3% on average; but in 131 F-rich crystals, r²SCAN+rVV10, mostly without a U, made every volume smaller than the measured one, by 6% on average. Its competing phases and elements may have used any of our builds. Put on one zero, their energies agreed within 0.13 meV per atom in nine of ten, but about one magnetic run in fifty ended in another state."}, "notes": ["A learned potential took the relaxation's first steps, and DFT finished it. No distortion of lower symmetry was looked for, except any that an order of spins or orbitals brings, so the crystal may be unstable against one.", "The hull is built from a list of measured and predicted phases of these elements, in the same method. Most of those were relaxed by a learned potential and then loosely by DFT, which in a few left the potential's cell as it was.", "The cohesive energy is relative to free atoms, and not to free molecules.", "Our list of phases has no other structure of this formula, so none was compared.", "In a crystal of molecules, the gap in r²SCAN+rVV10 was typically 35 to 45% narrower than by G₀W₀ in our tests."], "structure": {"cell": {"a": 5.055, "c": 11.078}, "sites": [["S", "4a", 0.0782, 0.0782, 0], ["O", "8b", 0.0057, 0.3346, 0.9626], ["F", "8b", 0.0133, 0.1179, 0.4021]], "relaxed_in": "r²SCAN+rVV10", "before_relaxation": {"source": "a calculated one from the Materials Project", "space_group": "P4_12_12", "cell": {"a": 5.117, "c": 11.304}, "sites": [["S", "4a", 0.0801, 0.0801, 0], ["O", "8b", 0.0098, 0.3303, 0.9607], ["F", "8b", 0.0071, 0.1183, 0.4048]]}}, "values": {"formation_energy_eV_per_atom": -1.67, "energy_above_hull_meV_per_atom": 0, "cohesive_energy_eV_per_atom": 3.78, "band_gap_eV": 6.96, "gap_is_direct": false, "least_direct_gap_eV": 6.98, "density_g_per_cm3": 2.39, "volume_Å3_per_atom": 14.15, "magnetic_order": "none", "dimensions_of_bonding": 0, "is_polar": false, "nearest_neighbours_Å": {"S–O": 1.41, "S–F": 1.54}, "neighbours": {"S": "2 O at 1.41 Å and 2 F at 1.54 Å", "O": "1 S at 1.41 Å", "F": "1 S at 1.54 Å"}, "lowest_mixture_of_other_formulas": [{"formula": "S2O5F2", "space_group": "P-42_1c", "share_of_atoms": 0.72, "formation_energy_eV_per_atom": -1.448, "structure_is_from": "the Materials Project"}, {"formula": "SF6", "space_group": "C2/m", "share_of_atoms": 0.28, "formation_energy_eV_per_atom": -1.961, "structure_is_from": "the Materials Project"}], "energy_above_that_mixture_meV_per_atom": -78}, "notes_on_the_results": {"notes": ["The strongest bonds, judged by their lengths, form separate SO₂F₂ groups, and the shortest contact between those is O–F at 2.85 Å.", "The formation energy is relative to orthorhombic S₈, O₂ molecules and F₂ molecules.", "No moments survive from a start with parallel spins.", "The band gap is indirect, from a point near k = (0.44, 0, 0) to Γ. The least direct gap lies at Γ. Here k is in the reciprocal axes of the conventional cell."]}, "run_times": {"relaxation_and_ground_state": ["r²SCAN+rVV10 single point (20 atoms, 32 k-points, spin-polarised): 11 s on 4 vCPUs (AMD EPYC 9R45).", "r²SCAN+rVV10 relaxation, 3 runs (20 atoms): from 11 s (32 k-points, 2 steps) to 30 s (32 k-points, 12 steps) on 4 vCPUs, summing to 64 s.", "r²SCAN+rVV10 single point with band energies, 3 runs (20 atoms, 32 k-points): from 10 s (bands at 7 k-points) to 24 s (bands at 43 k-points) on 4 vCPUs (Intel Xeon), summing to 51 s.", "Together these used 8.4 vCPU-minutes."]}}